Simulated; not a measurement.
{"material": "amorphous Nb₇₆Ti₂₄ oxide", "nominal_atomic_percent": {"Nb": 22.49, "O": 70.41, "Ti": 7.1}, "how_its_cells_were_made": "The learned potential PET-MAD-S 1.6 cooled 6 melts of about 98 atoms (starting temperature 3100 to 3600 K) at 68 to 79 K/ps, with its pressure corrected to DFT's, to 45% of their starting temperature, and then to 300 K in a few ps. VASP, in r²SCAN+rVV10 without spin, then relaxed each glass's atoms and volume at 0 K. Springs kept the hot anions from pairing. So fast a quench leaves more disorder than a real glass has, and the composition may really crystallise or unmix.", "cell": "Number 4 of 6. One cell's values scatter about the glass's.", "atoms_in_the_cell": {"Nb": 22, "O": 69, "Ti": 7}, "structure": {"method": "A learned potential's quench, last relaxed in r²SCAN+rVV10 by our DFT code.", "cubic_cell_side_angstrom": 11.119, "positions_angstrom": {"Nb": [[4.48, 4.1, 0.82], [8.94, 6.26, 6.9], [9.17, 3.36, 5.03], [9.86, 10.07, 9.19], [10.98, 1.9, 10.39], [0.94, 10.87, 1.21], [3.69, 10.9, 5.5], [9.01, 9.12, 4.33], [8.16, 2.52, 9.14], [4.31, 6.38, 5.81], [6.92, 0.43, 0.86], [0.71, 4.55, 1.65], [6.86, 10.94, 7.09], [3.19, 3.08, 3.84], [0.87, 9.6, 6.15], [1.11, 2.49, 6.92], [4.23, 8.87, 8.64], [0.77, 5.84, 6.87], [3.42, 6.57, 2.61], [6.14, 5.71, 8.76], [5.69, 8.93, 3.06], [6.88, 3.05, 3.19]], "O": [[3.22, 7.08, 0.46], [7.14, 4.13, 8.91], [3.37, 1.16, 4.33], [10.89, 3.41, 0.54], [9.88, 3.23, 9.36], [7.9, 2.11, 4.86], [3.82, 2.49, 1.89], [5.24, 0.65, 0.23], [5.79, 9.8, 8.32], [10.69, 5.48, 2.75], [3.89, 2.99, 10.53], [8.94, 10.65, 3.23], [9.49, 0.87, 9.52], [4.4, 7.91, 6.77], [1.57, 3.32, 3.01], [10.43, 6.39, 8.04], [7.83, 1.61, 2.18], [8.44, 10.09, 8.07], [0.62, 6.14, 0.62], [2.79, 4.88, 1.46], [1.72, 0.61, 6.73], [8.98, 7.61, 5.72], [9.5, 8.52, 10.06], [2.47, 9.16, 9.64], [10.36, 8.28, 3.44], [4.87, 9.83, 4.57], [3.04, 9.92, 7.4], [3.26, 0.57, 9.59], [7.36, 8.33, 3.71], [5.09, 5.93, 1.61], [0.25, 9.92, 8.03], [8.41, 4.5, 6.43], [6.18, 10.59, 2.39], [2.86, 10.72, 1.1], [4.69, 8.95, 10.66], [7.44, 1.9, 10.68], [7.59, 1.51, 7.64], [4.77, 7.18, 4.11], [5.3, 3.02, 4.08], [8.04, 4.4, 3.73], [10.36, 10.07, 5.49], [7.83, 10.11, 0.12], [6.99, 6.92, 10.31], [5.13, 0.5, 6.55], [9.22, 7.41, 1.26], [5.38, 5.34, 7.01], [2.19, 9.79, 4.86], [5.19, 5.17, 10.41], [0.96, 8.97, 1.09], [1.17, 4.21, 7.79], [10.14, 2.66, 3.49], [0.42, 0.22, 2.93], [6.42, 8.11, 1.27], [7.46, 6.81, 7.88], [10.54, 2.47, 6.23], [0.88, 7.8, 6.4], [7.52, 10.23, 5.61], [2.61, 5.9, 6.26], [3.61, 5.0, 4.0], [2.33, 3.08, 5.63], [6.19, 3.57, 1.5], [4.66, 7.06, 9.09], [1.7, 6.99, 2.91], [3.97, 8.5, 2.21], [0.47, 10.89, 10.28], [10.73, 5.29, 5.62], [1.02, 1.75, 8.82], [1.56, 1.61, 0.4], [10.23, 0.84, 0.91]], "Ti": [[10.95, 7.2, 1.94], [3.48, 1.39, 0.23], [1.92, 10.99, 8.74], [8.04, 8.13, 0.18], [9.83, 1.04, 2.71], [2.95, 8.86, 0.35], [5.25, 7.1, 0.1]]}}, "density": {"method": "The volume that VASP's r²SCAN+rVV10 gave after the learned potential's quench.", "known_error": "It was 4% from the measured density (root mean square) in 45 oxide glasses and dense films.", "g_per_cm3": 4.21}, "thermal_conductivity": {"method": "Calculated by the harmonic theory of Allen and Feldman, in r²SCAN+rVV10 without spin, by our plane-wave PAW DFT code. That relaxed the cell's atoms again at its volume, to 0.003 eV/Å, and found its force constants by perturbation theory, at 500 eV and Γ. They were interpolated to 4×4×4 wavevectors, with the long-ranged forces of the Born charges. A mode's diffusivity sums its couplings to the others by the heat flux, and we gave that sum's delta function a Gaussian's standard deviation of 1.2 meV, which is four spacings of the lower half of the modes. The modes have Bose–Einstein statistics, and the structure is frozen at every temperature. Anharmonicity, the long free paths of sound waves, any electrons' heat and a film's interfaces are left out.", "known_error": "It usually reads low, and it failed its check on films. For about 55 bulk oxide glasses at room temperature, it gave a median 0.8 of the measured value, and 0.65 to 1.1 for eight in ten. About a quarter of those were measured as diffusivities, which we multiplied by our own heat capacities. For 19 oxide and nitride films the median was 0.8 too, but that range was 0.5 to 1.6, and it predicted the changes between one laboratory's films no better than assuming none. In–Zn and In–Ga–Zn oxides read 0.45 to 0.75, and no oxide of Hf or Zr could be checked. Other temperatures are nearly unchecked, and the cold values can be much lower still, as Si₃N₄'s was at 100 K.", "at_300_k_w_per_m_k": 0.821, "along_x_y_and_z_at_300_k_w_per_m_k": [0.919, 0.832, 0.712], "by_temperature_w_per_m_k": {"100 K": 0.417, "150 K": 0.576, "200 K": 0.687, "250 K": 0.765, "300 K": 0.821, "400 K": 0.893, "500 K": 0.935, "600 K": 0.96}}, "dielectric_response": {"method": "Perturbation theory in r²SCAN+rVV10 by our DFT code, on a shifted 2×2×2 mesh, with the ions' part from the harmonic modes at Γ. One soft mode can dominate that part in a cell.", "known_error": "These weren't themselves checked against measurements. In 356 oxide cells both constants were a median 2% above those of a method in VASP, whose static constant erred by about 25% against measured oxides. That one was 1.6 to 1.8 times too high for five of nine films with much La or Zr, and only 0.4 to 0.6 of the four highest measured constants, those of Nb₂O₅, SrTa₂O₆, LaLuO₃ and a bismuth borate.", "electronic_dielectric_constant": 4.72, "static_dielectric_constant": 26.7, "mean_born_charges_e": {"Nb": 6.33, "O": -2.55, "Ti": 5.27}}, "run_times": ["r²SCAN+rVV10 relaxation, perturbation theory with a field and Allen–Feldman sums in our DFT code (98 atoms): 470 s on 16 vCPUs (AMD EPYC)."]}